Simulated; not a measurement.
{"formula": "BN", "space_group": "F-43m", "property": "band gap", "method": {"name": "HSE06, without phonons or spin–orbit coupling, but for the values that name the coupling", "program": "dft"}, "notes": ["The remaining notes are on the crystal's structure and ground state.", "The measured crystal that matches it was made under high pressure, and may be only metastable at normal pressure.", "A real form can lie above another if it is made at high pressure or temperature. DFT can also misrank two forms, as r²SCAN puts rutile above anatase, and hcp Co above bcc."], "values": {"band_gap_eV": 5.79, "gap_type": "indirect", "valence_top_at": "Γ", "conduction_bottom_at": "X", "least_direct_gap_eV": 10.59, "least_direct_gap_at": "Γ", "band_gap_with_spin_orbit_eV": 5.79}, "measured": ["The measured band gap is 6.36 eV, at an unstated temperature, taken here to be of the form with space group F-43m (quoted by Jana and Śmiga, arXiv:2611.38481, 2026).", "A measured gap includes the effects of vibrations and of spin–orbit coupling, which usually narrow it, and an optical one is lower again by the exciton's binding. Where the gap is indirect, a value that isn't said to be direct or indirect may be the lowest direct gap.", "Measured: band gap 6.4 eV (zincblende, 300 K, indirect).", "Measured: band gap 6.5 eV (cubic, 300 K).", "Measured: band gap 6.4 eV (zincblende, 300 K).", "Measured on BN (hexagonal layered, P63/mmc): smallest direct gap 6.36 eV (film, 300 K, photocurrent excitation spectroscopy).", "Measured on BN (hexagonal (layered), P63/mmc): smallest direct gap 6.42 eV (film, 300 K, photocurrent excitation spectroscopy).", "Measured on BN (hexagonal (h-BN), P63/mmc): smallest direct gap 6.45 eV (film, doped, 300 K, photocurrent excitation spectroscopy)."], "structure": {"cell": {"a": 3.61}, "sites": [["B", "4a", 0, 0, 0], ["N", "4c", 0.25, 0.25, 0.25]], "relaxed_in": "r²SCAN", "starting_structure": "a measured one from the Crystallography Open Database"}, "ground_state": {"method": "r²SCAN", "program": "dft", "energy_above_hull_meV_per_atom": 59, "band_gap_eV": 5.0, "magnetic_order": "none"}, "notes_on_the_results": {"notes": ["Spin–orbit coupling doesn't change the gap in r²SCAN on this structure, and so is taken not to change HSE06's.", "The remaining notes are on the crystal's structure and ground state.", "The crystal lies 59 meV per atom above another structure of this formula, a measured one (COD 9008997) in space group P6_3/mmc, whose strongest bonds, judged by their lengths, form layers."], "on_the_method": {"known_error": "In our tests on crystals other than halides to which it gave 4 to 6 eV, HSE06 missed 14 measured band gaps by 0.4 eV on average, nearly always too narrow, and 28 edges of absorption by as much, either way."}}, "run_times": {"this_property": ["HSE06 single point with band energies (2 atoms, 432 k-points, bands at 1 k-point): 2 s on 16 vCPUs (Intel Xeon).", "r²SCAN+SOC single point with band energies (2 atoms, 9×9×9 k-mesh, with a search for the band edges): 3 s on 4 vCPUs (AMD EPYC).", "Together these used 44 vCPU-seconds.", "Of these, the runs added for a study of the band edges with spin–orbit coupling used 12 vCPU-seconds."]}}